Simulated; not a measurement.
{"formula": "Sr2SnSe3F2", "space_group": "Pnma", "property": "lattice thermal conductivity", "of": {"temperature_K": 300}, "method": {"name": "the phonons' Boltzmann equation with three-phonon, four-phonon and isotope scattering, and wave-like tunnelling between branches, on forces from r²SCAN", "program": "The DFT code, phono3py 4.13 and FourPhonon 1.3, with our own scripts for the force constants", "known_error": "In our test of r²SCAN near 300 K on 7 crystals with such strongly damped phonons, it was typically a factor of 1.4 from the measured value, and mostly too low."}, "notes": ["The conductivity is a mean over directions, for the perfect lattice as it is at 0 K, whether or not that survives to this temperature.", "The force constants were fitted to the forces in 46 randomly displaced supercells, with Born charges found by perturbation theory with r²SCAN.", "The strongest bonds set the cubic forces' share, which says little of a loosely held atom.", "The carriers' medians are weighted by the heat that each mode carries, and that of the free path needn't be the product of the other two. These medians follow whichever modes still carry the heat, so more scattering can raise them.", "Branches are counted from the lowest at each wavevector.", "The phonons' mesh has 147 wavevectors, and a listed mode's share of the heat is that of all its equivalent wavevectors together. The modes nearest Γ also stand for the longer waves that the mesh misses, so their shares, and those of the lowest frequencies, depend on the mesh.", "Tunnelling between branches is in the conductivity, and is left out of the shares of the heat and of the medians.", "An element's sites are numbered in the order in which the structure lists them.", "Wavevectors q are in the reciprocal axes of the conventional cell.", "The values leave out spin–orbit coupling.", "The remaining notes are on the crystal's structure and ground state.", "The gap in r²SCAN is typically 20 to 30% too narrow, by our tests.", "With spin–orbit coupling a gap in r²SCAN is usually too narrow, so it needn't be nearer the real one than the gap without."], "caution": "Some of these results are doubtful; see the notes after them.", "structure": {"cell": {"a": 6.154, "b": 19.469, "c": 6.141}, "sites": [["Sr", "8d", 0.2458, 0.0688, 0.0042], ["Sn", "4c", 0.3517, 0.25, 0.4205], ["Se", "4c", 0.263, 0.25, 0.009], ["Se", "8d", 0.2418, 0.1301, 0.5122], ["F", "8d", 0.0013, 0.0007, 0.7465]], "relaxed_in": "r²SCAN", "starting_structure": "a measured one from the Crystallography Open Database"}, "values": {"conductivity_W_per_m_K": 0.99, "conductivity_by_axis_W_per_m_K": {"a": 1.2, "b": 0.82, "c": 0.97}, "isotopically_pure_conductivity_W_per_m_K": 1.0, "conductivity_in_100_nm_grains_W_per_m_K": 0.83, "conductivity_by_axis_within_one_100_nm_grain_W_per_m_K": {"a": 1.0, "b": 0.68, "c": 0.82}, "frequency_below_which_heat_is_carried_in_100_nm_grains_cm-1": {"50%": 42, "90%": 213}, "percent_of_heat_by_the_lowest_three_branches_in_100_nm_grains": 42, "lattice_thermal_diffusivity_mm2_per_s": 0.58, "isochoric_heat_capacity_MJ_per_m3_K": 1.71, "heat_carriers": {"median_free_path_nm": 12, "median_speed_km_per_s": 1.9, "median_lifetime_ps": 6.6, "percent_of_heat_capacity_that_carries_half_the_heat": 0.63}, "frequency_below_which_heat_is_carried_cm-1": {"50%": 36, "90%": 200}, "percent_of_heat_by_frequency_cm-1": {"0 to 50": 64, "50 to 100": 17, "100 to 150": 6, "150 to 200": 2, "200 to 250": 5, "250 to 300": 4, "over 300": 1}, "percent_of_heat_by_branch": {"1": 22, "2": 17, "3": 13, "4": 5, "5": 7, "6": 2, "7 to 96": 34}, "modes_that_carry_the_most_heat": [{"branch": 3, "at": "q = (1/7, 0, 0)", "equivalent_wavevectors": 2, "frequency_cm-1": 31, "speed_km_per_s": 3.9, "lifetime_ps": 15, "percent_of_heat": 4.7}, {"branch": 1, "at": "q = (1/7, 0, 0)", "equivalent_wavevectors": 2, "frequency_cm-1": 16, "speed_km_per_s": 2.0, "lifetime_ps": 44, "percent_of_heat": 3.5}, {"branch": 3, "at": "q = (0, 0, 1/7)", "equivalent_wavevectors": 2, "frequency_cm-1": 29, "speed_km_per_s": 3.4, "lifetime_ps": 14, "percent_of_heat": 3.4}, {"branch": 1, "at": "q = (1/7, 1/3, 0)", "equivalent_wavevectors": 4, "frequency_cm-1": 20, "speed_km_per_s": 2.0, "lifetime_ps": 24, "percent_of_heat": 3.3}, {"branch": 1, "at": "q = (0, 0, 1/7)", "equivalent_wavevectors": 2, "frequency_cm-1": 15, "speed_km_per_s": 1.9, "lifetime_ps": 44, "percent_of_heat": 3.3}, {"branch": 2, "at": "q = (0, 1/3, 1/7)", "equivalent_wavevectors": 4, "frequency_cm-1": 20, "speed_km_per_s": 2.0, "lifetime_ps": 23, "percent_of_heat": 3.1}, {"branch": 2, "at": "q = (0, 1/3, 0)", "equivalent_wavevectors": 2, "frequency_cm-1": 14, "speed_km_per_s": 2.4, "lifetime_ps": 36, "percent_of_heat": 3.0}, {"branch": 1, "at": "q = (0, 1/3, 0)", "equivalent_wavevectors": 2, "frequency_cm-1": 13, "speed_km_per_s": 2.2, "lifetime_ps": 38, "percent_of_heat": 2.8}], "heat_capacity_weighted_anharmonic_linewidth_percent_of_frequency": 4.6, "cubic_forces_at_classical_thermal_displacements_percent_of_harmonic": 20, "four_phonon_percent_of_heat_carrying_phonons_scattering": 14, "tunnelling_percent_of_conductivity": 24}, "ground_state": {"method": "r²SCAN", "program": "dft", "energy_above_hull_meV_per_atom": 0, "magnetic_order": "none"}, "notes_on_the_results": {"notes": ["The conductivity would be 20% higher without four-phonon scattering, and unchanged in the relaxation-time approximation.", "Our own correction for the longest sound waves, which phono3py's mesh samples poorly, gives 14% of the conductivity.", "The grains' walls are taken to scatter every phonon. The conductivity in grains includes 0.23 W/(m K) of tunnelling, which was calculated again with the walls' scattering added to the modes' widths. The values by axis within one grain include tunnelling.", "Tunnelling isn't calculated again for the mean values without four-phonon scattering and with one isotope of each element, but is held at 0.23 W/(m K).", "By the fitted force constants, the lowest optical mode at Γ is 36 cm⁻¹, moving the atoms mostly along c, with 49% of its kinetic energy on Sr and 41% on Se (26% on Se2 and 15% on Se1); and the lowest mode of the waves that double the cell, at q = (0, 1/2, 0), is 19 cm⁻¹, moving the atoms mostly along c, with 42% of its kinetic energy on Se (27% on Se2 and 15% on Se1), 31% on Sr and 20% on Sn. Under 40 cm⁻¹ the fit can be off by tens of cm⁻¹, and can hide a weak instability. A mode can be low because its atoms are heavy, so these shares needn't show which atom is held most loosely.", "At 300 K its phonons are strongly damped. Heat then also shifts their frequencies, which is left out, and can change the value by a third or more.", "A separate calculation of its harmonic spectrum, by frozen waves, found no imaginary mode at its own wavevectors.", "The remaining notes are on the crystal's structure and ground state.", "The ground state's band edges weren't searched for again with spin–orbit coupling, so its gap with that may be too wide."]}, "run_times": {"this_property": ["Drawing of randomly displaced supercells: 3 s on 4 vCPUs (AMD EPYC).", "r²SCAN single point, 50 runs: from 21 s (96 atoms, 3 k-points) to 2.4 min (160 atoms, 8 k-points) on 16 vCPUs (AMD EPYC), summing to 39 min.", "r²SCAN DFPT permittivity and Born charges with their ground state (32 atoms, 18 k-points, further k-points of its own for the field's response): 1.9 min on 16 vCPUs (AMD EPYC).", "phono3py and FourPhonon, phonon Boltzmann transport with three-phonon scattering and randomly sampled four-phonon processes, after a fit of force constants to given forces (32 atoms, 147 three-phonon q-points): 10 min on 16 vCPUs (AMD EPYC).", "Together these used 14 vCPU-hours."]}}